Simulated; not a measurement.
{"formula": "AgNi2I6", "space_group": "P-31m", "property": "relaxed structure and formation energy", "method": {"name": "r²SCAN+U+rVV10 (U = 2.4 eV on Ni)", "program": "dft", "known_error": "On oxides and halides with a U in our tests, it missed measured formation enthalpies by 0.03 eV per atom and volumes by 2% on average. Its competing phases and elements may have used any of our builds. Put on one zero, their energies agreed within 0.13 meV per atom in nine of ten, but about one magnetic run in fifty ended in another state."}, "notes": ["A learned potential took the relaxation's first steps, and DFT finished it. No distortion of lower symmetry was looked for, except any that an order of spins or orbitals brings, so the crystal may be unstable against one.", "The values with spin–orbit coupling rest on a further run, with no atom moved and the spins started along c. All the others leave it out.", "The hull is built from a list of measured and predicted phases of these elements, in the same method. Most of those were relaxed by a learned potential and then loosely by DFT, which in a few left the potential's cell as it was.", "The energies of the metals with a U, and of O₂, F₂ and Cl₂, each have a shift that is fitted to measured formation enthalpies.", "The states at the Fermi level are averaged over about 0.1 eV.", "The formation energy is relative to fcc Ag, Ni's fitted energy and solid I₂.", "Our list of phases has no other structure of this formula, so none was compared.", "r²SCAN+U+rVV10 can choose the wrong magnetic order, or give one to a crystal that really has none."], "caution": "Some of these results are doubtful; see the notes after them.", "structure": {"cell": {"a": 6.959, "c": 6.593}, "sites": [["Ag", "1a", 0, 0, 0], ["Ni", "2c", "1/3", "2/3", 0], ["I", "6k", 0.3509, 0, 0.2414]], "relaxed_in": "r²SCAN+U+rVV10 (U = 2.4 eV on Ni)", "before_relaxation": {"source": "a calculated one from the Alexandria database", "space_group": "P-31m", "cell": {"a": 6.973, "c": 7.486}, "sites": [["Ag", "1a", 0, 0, 0], ["Ni", "2c", "1/3", "2/3", 0], ["I", "6k", 0.3666, 0, 0.2088]]}}, "values": {"formation_energy_eV_per_atom": -0.214, "energy_above_hull_meV_per_atom": 35, "band_gap_eV": 0.0, "states_at_fermi_level_per_eV_per_atom": 0.66, "unenhanced_sommerfeld_coefficient_mJ_per_K2_per_mol_of_atoms": 1.56, "density_g_per_cm3": 5.93, "volume_Å3_per_atom": 30.72, "magnetic_order": "antiferromagnetic", "kind_of_order_is_decided_in_this_method": true, "net_moment_μB_per_formula_unit": 0.0, "formation_energy_with_spin_orbit_eV_per_atom": -0.208, "band_gap_with_spin_orbit_eV": 0.0, "states_at_fermi_level_with_spin_orbit_per_eV_per_atom": 0.6, "dimensions_of_bonding": 2, "is_polar": false, "nearest_neighbours_Å": {"Ni–I": 2.76, "Ag–I": 2.91}, "neighbours": {"Ag": "6 I at 2.91 Å [AgI₆ octahedron, angles 87 to 93°]", "Ni": "6 I at 2.76 Å [NiI₆ octahedron, angles 87 to 93°]", "I": "2 Ni at 2.76 Å and 1 Ag at 2.91 Å"}, "lowest_mixture_of_other_formulas": [{"formula": "NiI2", "space_group": "R-3m", "share_of_atoms": 0.667, "formation_energy_eV_per_atom": -0.283, "structure_is_from": "the Materials Project"}, {"formula": "AgI", "space_group": "P6_3mc", "share_of_atoms": 0.222, "formation_energy_eV_per_atom": -0.269, "structure_is_from": "the Materials Project"}, {"formula": "I2", "share_of_atoms": 0.111}], "energy_above_that_mixture_meV_per_atom": 35}, "notes_on_the_results": {"notes": ["Through its 6 I, Ag shares edges with 6 Ni. Through its 6 I, Ni shares edges with 3 Ag and 3 Ni.", "The strongest bonds, judged by their lengths, form layers, and the shortest contact between those is I–I at 3.99 Å.", "Occupations of the d shells' natural orbitals, out of 1 for each spin, with U = 2.4 eV on Ni: Ni, majority 1.00 × 5 and minority 0.99 × 3, 0.25 × 2.", "The electrons with a U may settle in several states, and this is the lowest that a search found in this cell.", "The crystal comes out as a metal with its U, which suits insulators: a U favours moments, and an order of charges or orbitals that would open a gap can be missed."]}, "run_times": {"relaxation_and_ground_state": ["The learned potential PET-OMat, first guess at the structure, which DFT may not use (9 atoms): 7 s on 4 vCPUs (AMD EPYC).", "r²SCAN+U+rVV10 single point, 19 runs: from 12 s (9 atoms, 81 k-points, light settings) to 50 s (9 atoms, 81 k-points, spin-polarised, light settings) on 4 vCPUs (Intel Xeon), summing to 8.4 min.", "r²SCAN+U+rVV10 single point, 10 runs (18 atoms, spin-polarised, light settings): from 6 s (50 k-points) to 33 s (48 k-points) on 16 vCPUs, summing to 2.9 min.", "r²SCAN+U+rVV10 search for the lowest filling of the orbitals, 2 runs (12 k-points, spin-polarised, light settings): 31 s (9 atoms) and 48 s (18 atoms) on 4 vCPUs (Intel Xeon).", "r²SCAN+U+rVV10 relaxation, 4 runs (spin-polarised): from 16 s (9 atoms, 150 k-points, 2 steps) to 89 s (18 atoms, 196 k-points, 3 steps) on 16 vCPUs (Intel Xeon), summing to 3.3 min.", "r²SCAN+U+rVV10 single point with band energies (18 atoms, 196 k-points, bands at 69 k-points, spin-polarised): 1.8 min on 16 vCPUs (Intel Xeon).", "r²SCAN+U+rVV10 single point with density of states (18 atoms, 48 k-points, 384-point k-mesh for the density of states, spin-polarised): 16 s on 16 vCPUs (AMD EPYC).", "r²SCAN+U+rVV10+SOC single point with density of states (18 atoms, 48 k-points, 384-point k-mesh for the density of states): 6.2 min on 16 vCPUs (AMD EPYC).", "Together these used 4.5 vCPU-hours."]}}